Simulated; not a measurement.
{"formula": "C15H18Br3ClO3", "space_group": "C2", "property": "relaxed structure and formation energy", "method": {"name": "r²SCAN+rVV10", "program": "dft", "known_error": "On molecular and organic crystals with hydrogen in our tests, none with a Hubbard U, it put 14 formation energies 0.1 eV per atom below their measured enthalpies, and made volumes 5% too small, on average. Its competing phases and elements may have used any of our builds. Put on one zero, their energies agreed within 0.13 meV per atom in nine of ten, but about one magnetic run in fifty ended in another state."}, "notes": ["The hull is built from a list of measured and predicted phases of these elements, in the same method. Most of those were relaxed by a learned potential and then loosely by DFT, which in a few left the potential's cell as it was.", "The formation energy leaves out zero-point energy, which matters with so much hydrogen.", "The cohesive energy is relative to free atoms, and not to free molecules.", "An organic compound can lie far above the hull and still keep, since its bonds change only over high barriers.", "The groups are judged by their atoms' distances, and leave out bonds to metals.", "A label such as C1 counts that element's sites, in the structure's order.", "The formation energy is relative to graphite, H₂ molecules, O₂ molecules, solid Br₂ and Cl₂ molecules.", "Our list of phases has no other structure of this formula, so none was compared.", "In a crystal of molecules, the gap in r²SCAN+rVV10 was typically 35 to 45% narrower than by G₀W₀ in our tests."], "structure": {"cell": {"a": 17.321, "b": 5.576, "c": 19.301, "beta": 112.14}, "sites": [["C", "4c", 0.0241, 0.0225, 0.3254], ["C", "4c", 0.0462, 0.0384, 0.2556], ["C", "4c", 0.0558, 0.7877, 0.2273], ["C", "4c", 0.0754, 0.5784, 0.1149], ["C", "4c", 0.1014, 0.7754, 0.1732], ["C", "4c", 0.101, 0.1143, 0.3891], ["C", "4c", 0.1673, 0.1524, 0.355], ["C", "4c", 0.1847, 0.3902, 0.6998], ["C", "4c", 0.1991, 0.7749, 0.6359], ["C", "4c", 0.2017, 0.5, 0.6344], ["C", "4c", 0.2212, 0.1781, 0.0486], ["C", "4c", 0.2292, 0.3562, 0.3848], ["C", "4c", 0.2297, 0.3749, 0.8412], ["C", "4c", 0.2446, 0.9154, 0.2246], ["C", "4c", 0.2472, 0.022, 0.1021], ["H", "4c", -0.0002, 0.1377, 0.21], ["H", "4c", 0.0119, 0.6043, 0.0748], ["H", "4c", 0.0108, 0.8383, 0.3362], ["H", "4c", 0.0307, 0.1289, 0.6808], ["H", "4c", 0.0796, 0.4039, 0.1419], ["H", "4c", 0.087, 0.6651, 0.2733], ["H", "4c", 0.0969, 0.9497, 0.1454], ["H", "4c", 0.1176, 0.5791, 0.0849], ["H", "4c", 0.1235, 0.9974, 0.4377], ["H", "4c", 0.1284, 0.4782, 0.7005], ["H", "4c", 0.155, 0.4328, 0.5824], ["H", "4c", 0.1698, 0.2001, 0.6898], ["H", "4c", 0.1956, 0.2108, 0.8415], ["H", "4c", 0.2047, 0.5309, 0.3621], ["H", "4c", 0.2056, 0.8412, 0.691], ["H", "4c", 0.2153, 0.0923, 0.2188], ["H", "4c", 0.2444, 0.8313, 0.959], ["H", "4c", 0.2482, 0.3605, 0.4456], ["O", "4c", 0.1208, 0.1814, 0.2774], ["O", "4c", 0.1861, 0.7339, 0.2225], ["O", "4c", 0.2178, 0.9425, 0.3683], ["Br", "4c", 0.0593, 0.6603, 0.8145], ["Br", "4c", 0.0744, 0.4171, 0.4287], ["Br", "4c", 0.1124, 0.1504, 0.9713], ["Cl", "4c", 0.1, 0.8885, 0.5728]], "relaxed_in": "r²SCAN+rVV10", "before_relaxation": {"source": "a measured one from the Crystallography Open Database", "space_group": "C2", "cell": {"a": 17.651, "b": 5.66, "c": 19.627, "beta": 112.27}, "sites": [["C", "4c", 0.0289, 0, 0.3293], ["C", "4c", 0.0476, 0.0229, 0.2595], ["C", "4c", 0.0551, 0.7825, 0.2276], ["C", "4c", 0.0714, 0.5885, 0.115], ["C", "4c", 0.098, 0.7794, 0.1733], ["C", "4c", 0.1042, 0.0899, 0.391], ["C", "4c", 0.1675, 0.1365, 0.3561], ["C", "4c", 0.1902, 0.3884, 0.703], ["C", "4c", 0.202, 0.7625, 0.6369], ["C", "4c", 0.2047, 0.4913, 0.6374], ["C", "4c", 0.221, 0.1836, 0.0503], ["C", "4c", 0.2282, 0.3379, 0.3841], ["C", "4c", 0.2355, 0.3813, 0.8422], ["C", "4c", 0.2398, 0.9134, 0.2224], ["C", "4c", 0.2433, 0.029, 0.1035], ["H", "4c", 0.0017, 0.1112, 0.2218], ["H", "4c", 0.0126, 0.6038, 0.0859], ["H", "4c", 0.0182, 0.8332, 0.3379], ["H", "4c", 0.0196, 0.0959, 0.6748], ["H", "4c", 0.0825, 0.4329, 0.1387], ["H", "4c", 0.0865, 0.6767, 0.2696], ["H", "4c", 0.093, 0.9379, 0.1495], ["H", "4c", 0.1018, 0.6051, 0.0826], ["H", "4c", 0.1253, 0.9686, 0.4308], ["H", "4c", 0.1411, 0.4651, 0.7059], ["H", "4c", 0.1599, 0.4338, 0.5916], ["H", "4c", 0.1776, 0.2182, 0.6935], ["H", "4c", 0.2033, 0.248, 0.8433], ["H", "4c", 0.2043, 0.4889, 0.3601], ["H", "4c", 0.2125, 0.8195, 0.6879], ["H", "4c", 0.2142, 0.0726, 0.2193], ["H", "4c", 0.2433, 0.8096, 0.9492], ["H", "4c", 0.2461, 0.3559, 0.4382], ["O", "4c", 0.1205, 0.1653, 0.28], ["O", "4c", 0.1817, 0.7366, 0.2206], ["O", "4c", 0.218, 0.9319, 0.3677], ["Br", "4c", 0.0587, 0.6655, 0.8144], ["Br", "4c", 0.0764, 0.3825, 0.4299], ["Br", "4c", 0.1177, 0.158, 0.9722], ["Cl", "4c", 0.1051, 0.8729, 0.5762]]}}, "values": {"formation_energy_eV_per_atom": -0.158, "energy_above_hull_meV_per_atom": 248, "cohesive_energy_eV_per_atom": 4.46, "band_gap_eV": 3.83, "gap_is_direct": false, "least_direct_gap_eV": 3.85, "density_g_per_cm3": 2.01, "volume_Å3_per_atom": 10.79, "magnetic_order": "none", "covalent_groups_of_non_metals_per_formula_unit": {"C15H18Br3ClO3": 1}, "dimensions_of_bonding": 0, "is_polar": true, "nearest_neighbours_Å": {"C–H": 1.08, "C–C": 1.29, "C–O": 1.42, "C–Cl": 1.8, "C–Br": 1.92}, "neighbours": {"C1, C8 and C12": "2 H at 1.09 to 1.10 Å (107 to 109° apart) and 2 C at 1.51 to 1.54 Å (C–C–C 102 to 115°)", "C2, C5, C10 and C14": "1 H at 1.09 to 1.10 Å, 1 O at 1.42 to 1.45 Å and 2 C at 1.51 to 1.54 Å", "C3 and C6": "1 H at 1.09 Å, 2 C at 1.52 to 1.54 Å (C–C–C 106 to 116°) and 1 Br at 1.98 Å", "C4": "3 H at 1.09 Å and 1 C at 1.51 Å", "C7": "2 O at 1.42 and 1.43 Å and 2 C at 1.52 and 1.54 Å", "C9": "1 H at 1.09 Å, 2 C at 1.51 and 1.53 Å (C–C–C 105°) and 1 Cl at 1.80 Å", "C11": "1 H at 1.08 Å, 1 C at 1.29 Å and 1 Br at 1.92 Å (C–C–Br 121°)", "C13": "1 H at 1.09 Å and 2 C at 1.30 and 1.51 Å (C–C–C 121°)", "C15": "2 C at 1.29 and 1.30 Å (175° apart)", "H1, H2, H3, H4, H5, H6, H7, H8, H9, H10, H11, H12, H13, H14, H15, H16, H17 and H18": "1 C at 1.08 to 1.10 Å", "O1, O2 and O3": "2 C at 1.42 to 1.45 Å (110 to 116° apart)", "Br1, Br2 and Br3": "1 C at 1.92 to 1.98 Å", "Cl": "1 C at 1.80 Å"}, "lowest_mixture_of_other_formulas": [{"formula": "(H3O)Br", "space_group": "R3m", "share_of_atoms": 0.375, "formation_energy_eV_per_atom": -0.827, "structure_is_from": "the Materials Project"}, {"formula": "C", "share_of_atoms": 0.325}, {"formula": "CH4", "space_group": "I-43m", "share_of_atoms": 0.25, "formation_energy_eV_per_atom": -0.258, "structure_is_from": "the Materials Project"}, {"formula": "HCl", "space_group": "Cmc2_1", "share_of_atoms": 0.05, "formation_energy_eV_per_atom": -0.632, "structure_is_from": "the Materials Project"}], "energy_above_that_mixture_meV_per_atom": 248}, "measured": ["Measured at 173 K: a = 17.651 Å, b = 5.660 Å, c = 19.627 Å and β = 112.27° (Journal of Organic Chemistry, 2009; COD 4024383). The relaxed volume is 4.8% smaller. In the measured cell, the relaxed fractional coordinates put every atom but H within 0.16 Å of its measured place, and every H within 0.33 Å. A measured place of H is often rough, above all where it was found with X-rays, which hardly see H and put it too near the atom that it is bonded to."], "notes_on_the_results": {"notes": ["DFT reaches this structure both by itself and after a learned potential has taken the relaxation's first steps. No distortion of lower symmetry was looked for, except any that an order of spins or orbitals brings, so the crystal may be unstable against one.", "The strongest bonds, judged by their lengths, form separate C₁₅H₁₈O₃Br₃Cl groups, and the shortest contact between those is H–H at 2.09 Å. Between atoms other than H it is C–Br at 3.22 Å.", "No moments survive from a start with parallel spins.", "The band gap is indirect, from the zone-boundary point k = (0.5, 0.5, 0) to the zone-boundary point k = (1, 0, −0.5). The least direct gap lies at the zone-boundary point k = (1, 0, −0.5). Here k is in the reciprocal axes of the conventional cell."]}, "run_times": {"relaxation_and_ground_state": ["The learned potential PET-MAD, first guess at the structure, which DFT may not use (80 atoms): 45 s on 4 vCPUs (Intel Xeon).", "r²SCAN+rVV10 single point, 2 runs (80 atoms, 15 k-points, spin-polarised): 19 to 20 s each on 16 vCPUs (AMD EPYC).", "r²SCAN+rVV10 relaxation, 4 runs (80 atoms): from 21 s (12 k-points, 9 steps) to 1.9 min (15 k-points, 14 steps) on 16 vCPUs, summing to 4.1 min.", "r²SCAN+rVV10 single point with band energies, 2 runs (80 atoms, 15 k-points): 36 s (bands at 38 k-points) and 55 s (bands at 27 k-points) on 16 vCPUs.", "Together these used 1.7 vCPU-hours."]}}